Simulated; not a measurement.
{"material": "amorphous Al₇₀Si₃₀ oxide", "nominal_atomic_percent": {"Al": 26.42, "O": 62.26, "Si": 11.32}, "how_its_cells_were_made": "The learned potential PET-MAD-S 1.6 cooled 6 melts of about 98 atoms (starting temperature 3600 to 4200 K) at 80 to 92 K/ps, with its pressure corrected to DFT's, to 45% of their starting temperature, and then to 300 K in a few ps. VASP, in r²SCAN+rVV10 without spin, then relaxed each glass's atoms and volume at 0 K. Springs kept the hot anions from pairing. So fast a quench leaves more disorder than a real glass has, and the composition may really crystallise or unmix.", "cell": "Number 2 of 6. One cell's values scatter about the glass's.", "atoms_in_the_cell": {"Al": 26, "O": 61, "Si": 11}, "structure": {"method": "A learned potential's quench, last relaxed in r²SCAN+rVV10 by our DFT code.", "cubic_cell_side_angstrom": 10.341, "positions_angstrom": {"Al": [[3.82, 7.88, 1.57], [3.32, 2.77, 7.0], [6.5, 3.15, 1.6], [6.64, 7.28, 4.92], [7.49, 2.85, 7.23], [0.48, 3.19, 5.29], [0.45, 2.61, 8.26], [5.56, 7.98, 7.82], [2.41, 7.38, 7.19], [0.24, 1.16, 3.47], [9.33, 5.77, 5.5], [8.72, 7.99, 2.34], [3.53, 2.85, 10.06], [3.92, 7.6, 4.94], [7.53, 4.2, 4.45], [1.33, 4.96, 9.36], [3.14, 2.41, 3.98], [5.27, 5.91, 0.28], [4.47, 0.84, 1.29], [7.82, 9.85, 4.76], [6.44, 9.13, 0.27], [9.69, 0.73, 6.66], [8.25, 8.35, 7.64], [5.79, 2.02, 4.61], [4.83, 10.01, 5.67], [1.66, 0.4, 1.17]], "O": [[3.39, 8.15, 3.28], [4.48, 5.86, 1.91], [4.12, 2.02, 5.52], [7.63, 5.83, 4.98], [1.44, 2.6, 3.86], [1.67, 8.67, 7.95], [8.61, 0.38, 3.37], [7.84, 1.69, 0.99], [1.57, 2.78, 6.71], [8.63, 9.71, 6.33], [6.73, 3.13, 5.59], [4.02, 3.84, 3.64], [0.56, 0.66, 7.94], [8.02, 6.45, 1.91], [5.39, 8.57, 4.84], [0.04, 7.76, 1.86], [5.25, 0.12, 9.95], [3.2, 9.81, 5.01], [3.98, 1.88, 8.46], [7.64, 4.44, 7.88], [10.21, 1.33, 5.14], [5.95, 10.26, 1.87], [1.98, 3.33, 9.21], [4.11, 7.55, 6.83], [0.73, 5.44, 0.54], [2.47, 5.98, 8.32], [4.08, 4.61, 9.87], [6.64, 4.73, 0.52], [5.17, 6.42, 8.79], [6.56, 1.64, 8.06], [6.66, 2.0, 3.03], [2.24, 7.09, 5.41], [10.33, 4.55, 8.26], [5.04, 6.2, 4.47], [8.66, 5.95, 9.76], [9.81, 2.46, 9.71], [6.35, 0.47, 5.16], [2.83, 1.62, 0.76], [9.21, 3.95, 4.8], [8.01, 9.36, 1.3], [6.87, 8.59, 8.94], [5.06, 2.52, 0.83], [1.67, 6.0, 2.97], [2.46, 7.26, 0.74], [1.48, 10.29, 2.97], [4.98, 9.9, 7.43], [3.92, 1.03, 3.17], [9.17, 2.33, 7.18], [6.4, 4.41, 3.05], [5.37, 7.75, 0.68], [7.77, 8.31, 3.9], [4.14, 4.32, 7.16], [3.38, 9.69, 1.56], [9.51, 8.87, 8.67], [10.08, 7.02, 4.52], [0.99, 9.86, 10.26], [0.88, 5.0, 5.44], [9.14, 6.53, 7.19], [6.87, 7.72, 6.65], [0.06, 1.62, 1.75], [8.82, 3.91, 1.41]], "Si": [[7.47, 0.49, 2.14], [0.61, 9.55, 8.77], [1.17, 6.67, 1.51], [9.34, 2.43, 0.83], [8.17, 5.33, 0.82], [4.91, 5.11, 3.27], [5.27, 0.81, 8.48], [8.89, 5.33, 8.28], [3.07, 9.83, 3.34], [4.02, 5.32, 8.37], [1.17, 6.28, 4.46]]}}, "density": {"method": "The volume that VASP's r²SCAN+rVV10 gave after the learned potential's quench.", "known_error": "It was 4% from the measured density (root mean square) in 45 oxide glasses and dense films.", "g_per_cm3": 2.98}, "thermal_conductivity": {"method": "Calculated by the harmonic theory of Allen and Feldman, in r²SCAN+rVV10 without spin, by our plane-wave PAW DFT code. That relaxed the cell's atoms again at its volume, to 0.003 eV/Å, and found its force constants by perturbation theory, at 500 eV and Γ. They were interpolated to 4×4×4 wavevectors, with the long-ranged forces of the Born charges. A mode's diffusivity sums its couplings to the others by the heat flux, and we gave that sum's delta function a Gaussian's standard deviation of 1.6 meV, which is four spacings of the lower half of the modes. The modes have Bose–Einstein statistics, and the structure is frozen at every temperature. Anharmonicity, the long free paths of sound waves, any electrons' heat and a film's interfaces are left out.", "known_error": "It usually reads low, and it failed its check on films. For about 55 bulk oxide glasses at room temperature, it gave a median 0.8 of the measured value, and 0.65 to 1.1 for eight in ten. About a quarter of those were measured as diffusivities, which we multiplied by our own heat capacities. For 19 oxide and nitride films the median was 0.8 too, but that range was 0.5 to 1.6, and it predicted the changes between one laboratory's films no better than assuming none. In–Zn and In–Ga–Zn oxides read 0.45 to 0.75, and no oxide of Hf or Zr could be checked. Other temperatures are nearly unchecked, and the cold values can be much lower still, as Si₃N₄'s was at 100 K.", "cautions": ["Some of these results are doubtful; see the notes after them."], "at_300_k_w_per_m_k": 1.31, "along_x_y_and_z_at_300_k_w_per_m_k": [1.25, 1.36, 1.31], "by_temperature_w_per_m_k": {"100 K": 0.538, "150 K": 0.821, "200 K": 1.03, "250 K": 1.19, "300 K": 1.31, "400 K": 1.46, "500 K": 1.55, "600 K": 1.6}, "notes_on_the_results": {"cautions": ["In this cell, some interpolated modes away from Γ are imaginary, and are left out.", "In this cell, halving or doubling the Gaussian changes the value at 100 K by 13%."]}}, "dielectric_response": {"method": "Perturbation theory in r²SCAN+rVV10 by our DFT code, on a shifted 2×2×2 mesh, with the ions' part from the harmonic modes at Γ. One soft mode can dominate that part in a cell.", "known_error": "These weren't themselves checked against measurements. In 356 oxide cells both constants were a median 2% above those of a method in VASP, whose static constant erred by about 25% against measured oxides. That one was 1.6 to 1.8 times too high for five of nine films with much La or Zr, and only 0.4 to 0.6 of the four highest measured constants, those of Nb₂O₅, SrTa₂O₆, LaLuO₃ and a bismuth borate.", "electronic_dielectric_constant": 2.67, "static_dielectric_constant": 11.5, "mean_born_charges_e": {"Al": 2.81, "O": -1.77, "Si": 3.19}}, "run_times": ["r²SCAN+rVV10 relaxation, perturbation theory with a field and Allen–Feldman sums in our DFT code (98 atoms): 319 s on 16 vCPUs (AMD EPYC)."]}